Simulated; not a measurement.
{"formula": "AgMnIrCl6", "space_group": "P-31c", "property": "orbital make-up of the electronic states", "method": {"name": "r²SCAN+U (U = 1.7 eV on Mn), with Löwdin's projections of the states", "program": "our DFT code", "known_error": "In our tests on eleven compounds of Cr to Ni, VASP's U, which acts on other orbitals than our DFT code's, gave the d states 1 to 9 points more of the valence edge, in one made the lowest empty state another band's, and moved the d states' centre up by up to 0.4 eV and the anion's p down by up to 0.6 in the five where those were compared, while another choice of orbitals often changes a share by 10 to 60% of itself."}, "notes": ["Our DFT code projects the states on free atoms' orbitals, made orthogonal by Löwdin's method, and our own script averages over energy, so counts and shares are approximate.", "A shell's centre is the mean energy of the middle 80% of its filled states, over all its element's atoms, and its marks are the means around their 10% and 90% points. Its count includes its share of the bonds, so a formally empty shell has one too.", "Energies are from the valence-band top, and states are counted down to −12 eV, or −17 for Cl 3p. A shell may have gaps between its marks, so its centre is a mean and needn't be a level. Weight in a distant band can pull a mark far out, and the centre too.", "The U lowers the filled states of the shell that it acts on and raises the empty ones, so these figures depend on its size.", "The shares of the highest filled and the lowest empty state are means over any states that are degenerate with them. Those within 0.3 eV can differ, since a flatter band nearby can outweigh that state.", "The rest of the states lies in shells that aren't named, such as most elements' outer s, or in no orbital, as between the atoms. Most metals' empty p shells aren't projected on, so their neighbours' counts and shares take in part of that weight.", "These states are calculated without spin–orbit coupling, which would split Ir 5d.", "The remaining notes are on the crystal's structure and ground state.", "In our tests on five chlorides and bromides, the gap in r²SCAN with a U was up to 1.5 eV too narrow.", "With spin–orbit coupling a gap in r²SCAN+U is usually too narrow, so it needn't be nearer the real one than the gap without.", "r²SCAN+U can choose the wrong magnetic order, or give one to a crystal that really has none."], "caution": "The crystal's structure or ground state is in some doubt; see the notes after the results.", "values": {"filled_shells": {"Ag 4d": {"electrons_per_atom": 9.9, "centre_eV": -2.2, "lower_mark_eV": -3.7, "upper_mark_eV": -1.1}, "Mn 3d": {"electrons_per_atom": 5.2, "centre_eV": -3.37, "lower_mark_eV": -5.0, "upper_mark_eV": -1.3}, "Ir 5d": {"electrons_per_atom": 7.4, "centre_eV": -2.26, "lower_mark_eV": -5.3, "upper_mark_eV": -0.2}, "Cl 3p": {"electrons_per_atom": 5.5, "centre_eV": -3.42, "lower_mark_eV": -5.4, "upper_mark_eV": -1.1}}, "shares_within_0.3_eV_of_the_valence_band_top_percent": {"Ir 5d": 51, "Cl 3p": 37, "Ag 4d": 7, "Mn 3d": 3, "the rest": 2}, "shares_within_0.3_eV_of_the_conduction_band_bottom_percent": {"Ir 5d": 50, "Cl 3p": 33, "Mn 3d": 1, "the rest": 15}, "shares_of_the_highest_filled_state_percent": {"Ir 5d": 42, "Cl 3p": 39, "Ag 4d": 15, "Mn 3d": 4, "the rest": 1}, "shares_of_the_lowest_empty_state_percent": {"Ir 5d": 49, "Cl 3p": 29, "Mn 3d": 1, "the rest": 21}}, "structure": {"cell": {"a": 6.306, "c": 11.825}, "sites": [["Ag", "2b", 0, 0, 0], ["Mn", "2c", "1/3", "2/3", 0.25], ["Ir", "2d", "2/3", "1/3", 0.25], ["Cl", "12i", 0.0217, 0.3675, 0.6346]], "relaxed_in": "r²SCAN+U (U = 1.7 eV on Mn)", "starting_structure": "a calculated one from the Alexandria database"}, "ground_state": {"method": "r²SCAN+U", "program": "our DFT code", "energy_above_hull_meV_per_atom": 15, "magnetic_order": "antiferromagnetic", "kind_of_order_is_decided_in_this_method": false}, "notes_on_the_results": {"notes": ["The remaining notes are on the crystal's structure and ground state.", "The magnetic order is undecided, since the lowest states are too close to rank with confidence.", "The gap depends on the order: in r²SCAN+U and on the same k-points, another state, with a net moment of 5.0 μB per formula unit, has a gap that is 0.11 eV narrower."]}, "run_times": {"this_property": ["Our DFT code, r²SCAN+U single point with density of states (18 atoms, 75 k-points, 500-point k-mesh for the density of states, spin-polarised): 2.5 min on 16 vCPUs (Intel Xeon)."]}}